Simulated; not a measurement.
{"formula": "FeNiAu", "space_group": "Imm2", "property": "orbital make-up of the electronic states", "method": {"name": "r²SCAN, with Löwdin's projections of the states", "program": "our DFT code", "known_error": "In our tests on 61 crystals, our DFT code and VASP agreed within 0.05 eV on a centre and 1 point on a share nine times in ten, but another choice of orbitals often changes a share by 10 to 60% of itself, and typically moves a centre by 0.1 eV, or by 0.3 for an early metal's d and 0.7 for a metal's p."}, "notes": ["Our DFT code projects the states on free atoms' orbitals, made orthogonal by Löwdin's method, and our own script averages over energy, so counts and shares are approximate.", "A shell's centre is the mean energy of the middle 80% of its filled states, over all its element's atoms, and its marks are the means around their 10% and 90% points. Its count includes its share of the bonds, so a formally empty shell has one too.", "Energies are from the Fermi level, and states are counted down to −12 eV. A shell may have gaps between its marks, so its centre is a mean and needn't be a level. Weight in a distant band can pull a mark far out, and the centre too.", "Densities of states are of both spins, and are converged to about 5%, except beside narrow peaks and in dips. Those at the Fermi level are averaged over about 0.1 eV, so beside a steep edge they take in its tail.", "The rest of the states lies in shells that aren't named, such as most elements' outer s, or in no orbital, as between the atoms. Most metals' empty p shells aren't projected on, so their neighbours' counts and shares take in part of that weight.", "These states are calculated without spin–orbit coupling, which would split Au 5d.", "The remaining notes are on the crystal's structure and ground state.", "r²SCAN puts the magnetic metals Cr, Fe and Co too low in energy beside many of their compounds, so one that has been made can seem unstable, most of all where that element is among its competing phases.", "r²SCAN can give a metal moments that are too large, or that the real one lacks, and can choose the wrong order."], "values": {"filled_shells": {"Fe 3d": {"electrons_per_atom": 6.6, "centre_eV": -3.65, "lower_mark_eV": -5.9, "upper_mark_eV": -1.3}, "Ni 3d": {"electrons_per_atom": 8.9, "centre_eV": -2.03, "lower_mark_eV": -4.1, "upper_mark_eV": -0.9}, "Au 5d": {"electrons_per_atom": 9.7, "centre_eV": -5.23, "lower_mark_eV": -6.7, "upper_mark_eV": -2.7}}, "states_at_the_fermi_level_per_eV_per_atom": 0.52, "mean_states_per_eV_per_atom_in_ranges_from_the_fermi_level": {"−1.5 to 0 eV": 0.87, "−0.3 to 0 eV": 0.45, "0 to 0.3 eV": 0.53, "0 to 1.5 eV": 0.92}, "shares_at_the_fermi_level_percent": {"Fe 3d": 39, "Ni 3d": 32, "Au 5d": 4, "the rest": 24}, "states_at_the_fermi_level_per_eV_per_atom_of_its_element": {"Fe 3d": 0.61, "Ni 3d": 0.49, "Au 5d": 0.07}}, "structure": {"cell": {"a": 2.922, "b": 3.246, "c": 8.534}, "sites": [["Fe", "2a", 0, 0, 0], ["Ni", "2a", 0, 0, 0.3688], ["Au", "2a", 0, 0, 0.6849]], "relaxed_in": "r²SCAN", "starting_structure": "a calculated one from the Alexandria database"}, "ground_state": {"method": "r²SCAN", "program": "our DFT code", "energy_above_hull_meV_per_atom": 84, "magnetic_order": "ferromagnetic"}, "notes_on_the_results": {"notes": ["Within 1.5 eV of the Fermi level the density of states, per eV and atom and averaged over about 0.1 eV, is highest (1.81) at the lower end of that range. Within 1.5 eV of the Fermi level it is lowest (0.42) at −0.55 eV."]}, "run_times": {"this_property": ["Our DFT code, r²SCAN single point with density of states (3 atoms, 13×13×13 k-mesh, 24×24×24 k-mesh for the density of states, spin-polarised): 36 s on 16 vCPUs (AMD EPYC)."]}}